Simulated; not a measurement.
{"formula": "K3AsSe3", "space_group": "P2_13", "property": "lattice thermal conductivity", "of": {"temperature_K": 600}, "method": {"name": "the phonons' Boltzmann equation with three-phonon, four-phonon and isotope scattering, and wave-like tunnelling between branches, on forces from r²SCAN+rVV10", "program": "The DFT code, phono3py 4.13 and FourPhonon 1.3, with our own scripts for the force constants", "known_error": "In our tests near 300 K, some in PBEsol, crystals that were too anharmonic for this method or had imaginary modes came out at 0.3 to 4 times the measured value."}, "notes": ["The crystal is taken as perfectly ordered, and any mixing of its elements on one kind of site, as in a solid solution, would usually lower the conductivity, and greatly if their masses differ widely.", "Wavevectors q are in the reciprocal axes of the conventional cell.", "The remaining notes are on the crystal's structure and ground state.", "The gap in r²SCAN+rVV10 is typically 20 to 30% too narrow, by our tests."], "caution": "Some of these results are doubtful; see the notes after them.", "values": {"conductivity_W_per_m_K": null}, "structure": {"cell": {"a": 9.635}, "sites": [["K", "4a", 0.0755, 0.0755, 0.0755], ["K", "4a", 0.3139, 0.3139, 0.3139], ["K", "4a", 0.8188, 0.8188, 0.8188], ["As", "4a", 0.5248, 0.5248, 0.5248], ["Se", "12b", 0.0045, 0.2123, 0.3977]], "relaxed_in": "r²SCAN+rVV10", "starting_structure": "a calculated one from the Materials Project"}, "ground_state": {"method": "r²SCAN+rVV10", "program": "dft", "energy_above_hull_meV_per_atom": 0, "magnetic_order": "none"}, "notes_on_the_results": {"notes": ["The conductivity isn't settled, since in displacements as large as thermal motion's at 600 K the cubic forces are 37.8% of the harmonic ones, and we trust force constants of the lattice at rest only up to 30%. The fitted force constants give no imaginary phonon.", "Its phonons' widths are on average 13.1% of their frequencies, where we trust this perturbation theory only up to 8%. Without four-phonon scattering, whose calculated rates are unsure once they are so high, the mean width would be 7.4%. The solution itself came to 0.26 W/(m K), as a mean over directions. That and the figures below may be far off, and count as no values. In our tests, crystals that were too anharmonic mostly came out at 0.4 to 0.9 times their measured conductivities, but CuI at 4 times. The force constants were fitted to the forces in 50 randomly displaced supercells, with Born charges found by perturbation theory with r²SCAN.", "The heat capacity is 1.29 MJ/(m³ K). In displacements as large as classical thermal motion's, the cubic forces are 38% of the harmonic ones. The strongest bonds set that figure, which says little of a loosely held atom. Over all the modes, most of which carry little heat, the phonons' widths are on average 13.1% of their frequencies, and would be 7.4% without four-phonon scattering. Four-phonon collisions make 20% of the scattering of those that carry the heat.", "Half of the heat is carried by phonons below 20 cm⁻¹, and nine tenths below 72, in a spectrum that reaches 252 and whose widest gap runs from 170 to 230. Half is carried by free paths of over 4.8 nm, in modes that hold 0.40% of the heat capacity. Half is carried by phonons that are faster than 1.5 km/s, and half by those that live longer than 2.4 ps. These medians follow whichever modes still carry the heat, so more scattering can raise them.", "By frequency, in steps of 20 cm⁻¹ from zero, the shares of the heat are 42, 41, 5, 3, 1, 1 and 3%, with 4% above 140. By branch, counted from the lowest at each wavevector, the first 6 carry 33, 24, 22, 2, 1 and 0%, and the other 78 together 17%.", "These are the 8 modes with the largest shares of the heat on this mesh of 125 wavevectors, each with its number of equivalent wavevectors, its frequency, speed and lifetime, and their joint share: branch 1 at q = (1/5, 0, 0), ×6, 11 cm⁻¹, 1.5 km/s, 11 ps, 12.2%; branch 2 at q = (1/5, 0, 0), ×6, 11 cm⁻¹, 1.6 km/s, 9.0 ps, 10.8%; branch 1 at q = (1/5, 1/5, 0), ×12, 15 cm⁻¹, 1.5 km/s, 5.7 ps, 9.7%; branch 3 at q = (1/5, 1/5, 0), ×12, 27 cm⁻¹, 2.3 km/s, 2.2 ps, 9.2%; branch 3 at q = (1/5, 0, 0), ×6, 21 cm⁻¹, 2.7 km/s, 2.7 ps, 8.9%; branch 2 at q = (1/5, 1/5, 0), ×12, 17 cm⁻¹, 1.6 km/s, 2.4 ps, 4.6%; branch 3 at q = (1/5, 1/5, 1/5), ×8, 32 cm⁻¹, 1.8 km/s, 1.9 ps, 2.8%; branch 1 at q = (1/5, 1/5, 1/5), ×8, 20 cm⁻¹, 1.5 km/s, 2.5 ps, 2.5%. The modes nearest Γ also stand for the longer waves that the mesh misses, so their shares, and those of the lowest frequencies, depend on the mesh. The four-phonon rates are sampled at random, so the lifetime and share of a mode that is scattered mostly that way can be far off.", "It would be 10% higher without four-phonon scattering, the same with one isotope of each element, and the same by relaxation times. Tunnelling between modes gives 66% of it, or 0.17 W/(m K), which is left out of the shares of the heat above. Our own correction for the longest sound waves, which phono3py's mesh samples poorly, gives 8% of the conductivity. In grains of 100 nm, whose walls scatter every phonon, it is 0.26 W/(m K), or 100% as much. That includes 0.17 W/(m K) of tunnelling, which was calculated again with the walls' scattering added to the modes' widths. Of the heat in those grains, tunnelling aside, half is carried below 21 cm⁻¹ and nine tenths below 83, and the lowest three branches carry 78%. Tunnelling isn't calculated again for the mean values without four-phonon scattering and with one isotope of each element, but is held at 0.17 W/(m K).", "By the fitted force constants, the lowest optical mode at Γ is 37 cm⁻¹, with 59% of its kinetic energy on Se, 30% on As and 11% on K; and the lowest mode of the waves that double the cell, at X, is 25 cm⁻¹, moving the atoms mostly across the wavevector, with 57% of its kinetic energy on Se, 22% on K and 21% on As. Under 40 cm⁻¹ the fit can be off by tens of cm⁻¹, and can hide a weak instability. A mode can be low because its atoms are heavy, so these shares needn't show which atom is held most loosely.", "At 600 K its phonons are strongly damped. Heat then also shifts their frequencies, which is left out, and can change the value by a third or more.", "A separate calculation of its harmonic spectrum, by frozen waves, found no imaginary mode at its own wavevectors."]}, "run_times": {"this_property": ["Drawing of randomly displaced supercells: 2 s on 4 vCPUs (AMD EPYC).", "r²SCAN+rVV10 single point, 30 runs: from 21 s (84 atoms, 4 k-points) to 79 s (140 atoms, 4 k-points) on 16 vCPUs, summing to 22 min.", "r²SCAN+rVV10 single point, 6 runs: from 3 s (112 atoms, 2 k-points) to 6 s (140 atoms, 2×2×2 k-mesh) on one H100 GPU, summing to 23 s.", "r²SCAN+rVV10 single point, 18 runs: from 65 s (112 atoms, 2 k-points) to 5.9 min (84 atoms, 4 k-points) on 4 vCPUs, summing to 44 min.", "r²SCAN DFPT permittivity and Born charges with their ground state (28 atoms, 3×3×3 k-mesh, further k-points of its own for the field's response): 2.0 min on 4 vCPUs (Intel Xeon 6975P-C).", "phono3py and FourPhonon, phonon Boltzmann transport with three-phonon scattering and randomly sampled four-phonon processes, after a fit of force constants to given forces (28 atoms, 125 three-phonon q-points): 2.0 min on 16 vCPUs (AMD EPYC).", "Together these used 9.4 vCPU-hours and 23 s of an H100."]}}